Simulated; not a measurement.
{"formula": "Zr0.75Hf0.25O2", "space_group": "P2_1/c", "property": "random alloy", "of": {"alloy": "Zr1-xHfxO2", "x": 0.25}, "method": {"name": "r²SCAN on a special quasirandom cell of 120 atoms, at 0 K and without the entropy of mixing; the gap is HSE06's without spin–orbit coupling, self-consistent on one k-point, plus what a dense mesh adds in the end members, and with degenerate band edges averaged", "program": "The DFT code, and icet 4.0 for the arrangement", "known_error": "In our tests on crystals other than halides to which it gave 4 to 6 eV, HSE06 missed 14 measured band gaps by 0.4 eV on average, nearly always too narrow, and 28 edges of absorption by as much, either way; in 15 alloys, mostly of tetrahedral semiconductors, its bowing was 0.2 eV off on average."}, "notes": ["A point with no name holds a band edge of an end member, and in the alloy may lie on a valley's slope.", "The distances are means over each shared site's 7 nearest atoms.", "The formation energy is relative to ω-Zr (lower in r²SCAN than its usual form), hcp Hf and O₂ molecules.", "Our list of phases has no other structure of this formula, so none was compared.", "Coordinates of k are in the reciprocal axes of the conventional cell."], "values": {"band_gap_eV": 5.27, "band_gap_with_spin_orbit_eV": 5.27, "gap_type": "indirect", "valence_top_at": "Γ", "conduction_bottom_at": "zone-boundary point k = (0.5, 0, 0)", "least_direct_gap_eV": 5.33, "gaps_to_the_conduction_edge_at_other_points_eV": {"near k = (0.45, 0, 0.14)": 5.28}, "bowing_at_this_x_eV": 0.31, "end_members_gaps_in_this_structure_eV": {"ZrO2": 5.21, "HfO2": 5.68}, "mixing_energy_meV_per_atom": 0.4, "interaction_parameter_eV_per_shared_site": 0.006, "formation_energy_eV_per_atom": -3.757, "density_g_per_cm3": 6.84, "volume_Å3_per_atom": 11.74, "volume_above_vegards_law_percent": 0.0, "mean_nearest_neighbour_distances_Å": {"Zr–O": 2.16, "Hf–O": 2.15}}, "structure": {"cell": {"a": 5.145, "b": 5.215, "c": 5.323, "beta": 99.44}, "sites": [[{"Zr": 0.75, "Hf": 0.25}, "4e", 0.2238, 0.0422, 0.2906], ["O", "4e", 0.0508, 0.7427, 0.522], ["O", "4e", 0.431, 0.1672, 0.6552]], "relaxed_in": "r²SCAN", "starting_structure": "one between the relaxed ZrO2 and HfO2, both begun in the structure of ZrO2, which is a measured one from the Crystallography Open Database"}, "ground_state": {"method": "r²SCAN", "program": "dft", "energy_above_hull_meV_per_atom": 0}, "notes_on_the_results": {"notes": ["The structure is the supercell's average, in ZrO2's symmetry, and the atoms lie up to 0.02 Å from its sites. A learned potential took the relaxation's first steps, and DFT finished it."]}, "run_times": {"this_property": ["r²SCAN single point, 6 runs (12 atoms): from 11 s (280 k-points) to 52 s (72 k-points, spin-polarised) on 4 vCPUs, summing to 2.2 min.", "r²SCAN relaxation, 2 runs (12 atoms, 72 k-points): 70 s (6 steps) and 83 s (7 steps) on 4 vCPUs.", "r²SCAN relaxation (120 atoms, 2×2×2 k-mesh, 5 steps): 12 min on 16 vCPUs (AMD EPYC).", "r²SCAN single point with band energies, 3 runs: from 5 s (12 atoms, 72 k-points, bands at 148 k-points) to 1.9 min (120 atoms, 1 k-point, bands at 4 k-points) on 16 vCPUs, summing to 2.2 min.", "r²SCAN single point with band energies, 7 runs (12 atoms): from 5 s to 16 s (both of those: 72 k-points, bands at 10 k-points) on 4 vCPUs, summing to 59 s.", "The learned potential PET-MAD, relaxations of the shaken end members, with the choice of their supercell (120 atoms): 38 s on 4 vCPUs (Intel Xeon).", "HSE06 single point with band energies, 4 runs (12 atoms, bands at 4 k-points): from 52 s to 81 s (both of those: 10 k-points) on 16 vCPUs (AMD EPYC), summing to 4.2 min.", "icet and the learned potential PET-MAD, search for a special quasirandom structure, and its relaxation to start DFT from (120 atoms): 24 s on 4 vCPUs (Intel Xeon).", "r²SCAN+SOC single point with band energies, 2 runs (12 atoms, 10 k-points, bands at 4 k-points): 40 to 71 s each on 4 vCPUs (AMD EPYC).", "HSE06 single point with unfolded bands (120 atoms, 1 k-point, bands at 4 k-points): 54 min on 16 vCPUs (AMD EPYC).", "Together these used 20 vCPU-hours.", "Its runs, timed or not, include those on its pure end members."]}}